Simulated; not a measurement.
{"formula": "NaSmSe2", "space_group": "R-3m", "property": "point defect", "of": {"defect": "Mg on Sm's site"}, "method": {"name": "HSE06 supercell at one k-point, with the atoms held where r²SCAN+rVV10 left them after a search in PBEsol, and corrected for its size", "program": "VASP 6.6.1, with our DFT code for the band gap and the permittivities, and pydefect 0.10.1 for the correction", "known_error": "Only two deep acceptors' levels were checked, which were 0.06 and 0.13 eV deeper than measured; it binds localised holes less deeply than our study in r²SCAN, by up to 2 eV in the widest gaps."}, "notes": ["Charges from +1 to −1 were calculated, in a supercell of 48 atoms whose images lie 11.1 Å apart. There, at one mean-value k-point, away from Γ, VASP relaxed nine defect structures with PBEsol, and then, with r²SCAN+rVV10, the best at each charge that the defect held. A relaxation stops, often at its first step in the second functional, once it is predicted to gain under 4 meV more in the first or 8 meV in the second, and that gain is counted. One that runs out of steps may have up to 50 meV left. The size correction (after Kumagai and Oba) uses a static permittivity of 9.2 to 16.2 by axis.", "This Mg has no valence electron left to give once the defect's charge is −1, so at +1 the further holes are on the host's atoms. Only the nearest neighbours are listed, so longer bonds may be left out.", "The remaining notes are on the crystal's structure and ground state.", "Sm is calculated as trivalent, with its 4f electrons held in the core, so their moment and levels are left out. Its PAW file is pslibrary's, regenerated with an added f projector that was set by agreement with VASP.", "Sm's empty 4f level may really lie below the conduction band, and narrow the gap.", "The gap in r²SCAN+rVV10 is usually too narrow, unless a real 4f level lies inside it."], "caution": "Some of these results are doubtful; see the notes after them.", "structure": {"cell": {"a": 4.191, "c": 20.617}, "sites": [["Na", "3a", 0, 0, 0], ["Sm", "3b", 0, 0, 0.5], ["Se", "6c", 0, 0, 0.2458]], "relaxed_in": "r²SCAN+rVV10", "starting_structure": "a calculated one from the Materials Project"}, "values": {"host_band_gap_eV": 2.54, "stable_charges": [1, -1], "transition_levels": [{"charges": "+1/-1", "above_valence_band_eV": 0.39, "below_conduction_band_eV": 2.15}]}, "ground_state": {"method": "r²SCAN+rVV10", "program": "our DFT code", "energy_above_hull_meV_per_atom": 0, "magnetic_order_without_4f_moments": "none"}, "notes_on_the_results": {"notes": ["VASP then ran HSE06 on three of the defect's structures and on the perfect cell, with the atoms held. Those are the states that were stable in r²SCAN or might become so, and the hybrid hasn't tested any other charge. The valence-band top is the perfect cell's highest level, moved by r²SCAN's step from its k-point to the true top, and the gap of 2.5 eV is HSE06's by our DFT code. The 4f electrons of Sm are held in the core, so any band edge, level or trapping that they would bring is left out.", "As the Fermi level rises through the gap, the defect's charge goes from +1 to −1. (+1/−1) lies 0.39 eV above the valence-band top and 2.15 eV below the conduction-band bottom. It takes more than one electron at once (negative U), and there the charge 0 lies 0.19 eV higher.", "Counting from the valence-band top, the study from r²SCAN+rVV10's energies, in the same gap, has (+1/0) unsettled at 0.04 eV; (0/−1) at 0.39 eV. That study's energy at a charge of 0 isn't plain r²SCAN's, whose self-interaction tends to spread a carrier. The trapped hole's energy is taken from its orbital, as calculated in the same structure without that carrier.", "At a charge of −1, it has 6 Se at 2.85 Å, where Sm had 6 Se at 2.92 Å. At a charge of +1, it has 6 Se at 2.60 to 2.95 Å, where Sm had 6 Se at 2.92 Å, and lies 0.5 Å off the site, and 2 Se atoms have moved 0.8 Å towards the defect's site, and two Se have formed a bond of 2.47 Å.", "With self-interaction taken out, the study in r²SCAN traps a hole 0.39 eV from the valence-band top, at a charge of 0. Methods can differ by half an eV or more on such a carrier, even on one structure.", "HSE06 often makes so wide a gap too narrow, by a few tenths of an eV or, in the widest, by over 2 eV, so levels may lie further from one edge or both than is given, and one just inside the true gap may be missed.", "The remaining notes are on the crystal's structure and ground state.", "An estimate puts this formula's other structure higher. It rests on a stored DFT result in VASP's r²SCAN+rVV10, shifted by a fit to the scale of our DFT code's r²SCAN+rVV10. Only the shift depends on a structure that a learned potential relaxed."]}, "run_times": {"this_property": ["Our DFT code, r²SCAN single point, 2 runs (4 atoms): 6 s (108 k-points) and 8 s (392 k-points) on 4 vCPUs (AMD EPYC).", "Our DFT code, r²SCAN single point with band energies, 3 runs (4 atoms): from 5 s (196 k-points, bands at 4 k-points) to 9 s (108 k-points, bands at 68 k-points) on 4 vCPUs (AMD EPYC), summing to 20 s.", "Our DFT code, HSE06 single point with band energies (4 atoms, 108 k-points, bands at 1 k-point): 18 s on 16 vCPUs (AMD EPYC).", "Our DFT code, r²SCAN DFPT Γ-point phonons, permittivity and Born charges with their ground state (4 atoms, 196 k-points, 256-point k-mesh for the field's response in a reduced basis, 1,944-point k-mesh for the sum of the electric susceptibility): 4.8 min on 4 vCPUs (AMD EPYC).", "pydefect, finite-size charge corrections, 14 runs: 2 to 4 s each on 4 vCPUs (AMD EPYC), summing to 38 s.", "Its runs, timed or not, include those on the perfect crystal, and the semilocal search for the defect's structures."]}}